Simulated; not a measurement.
{"formula": "Sn2S3", "space_group": "Pnma", "property": "point defect", "of": {"defect": "S vacancy", "site": ["S", "4c", 0.2844, 0.25, 0.7122]}, "method": {"name": "r²SCAN+rVV10 supercell at one k-point, searched from several starting structures in PBEsol, corrected for its size, and set against HSE06's band edges, with the energies of the states that are stable or nearly so from a larger supercell of 120 atoms", "program": "VASP 6.6.1, with our DFT code for the band edges and the permittivity, and pydefect 0.10.1 for the correction", "known_error": "Seven anion vacancies' levels were 0.6 eV from measured ones on average; formation energies were 0.5 eV off for Schottky and Frenkel pairs, nearly all in halides, and a like calculation of neutral oxygen vacancies was 0.8 eV off; those tests had no larger supercell."}, "notes": ["An element's sites are numbered in the order in which the structure lists them."], "caution": "Some of these results are doubtful; see the notes after them.", "structure": {"cell": {"a": 8.974, "b": 3.758, "c": 14.084}, "sites": [["Sn", "4c", 0.0213, 0.25, 0.1682], ["Sn", "4c", 0.163, 0.25, 0.5517], ["S", "4c", 0.0199, 0.25, 0.3935], ["S", "4c", 0.1633, 0.25, 0.996], ["S", "4c", 0.2844, 0.25, 0.7122]], "relaxed_in": "r²SCAN+rVV10", "starting_structure": "a measured one from the Crystallography Open Database"}, "values": {"host_band_gap_eV": 1.24, "stable_charges": [2, 0], "further_charges_may_be_stable": true, "transition_levels": [{"charges": "+2/0", "above_valence_band_eV": 0.32, "below_conduction_band_eV": 0.92}], "formation_energy_with_fermi_level_at_valence_band_top_eV": {"+2": 0.58, "0": 1.22}, "formation_energy_with_fermi_level_in_mid_gap_eV": 1.22, "growth_for_these_energies": {"favours_the_defect": "most", "chemical_potentials_from_elements_at_0_K_eV": {"S": -0.53}, "in_equilibrium_with": ["solid SnS from the Materials Project"]}, "opposite_growth": {"chemical_potentials_from_elements_at_0_K_eV": {"S": -0.52}, "in_equilibrium_with": ["solid SnS₂ from the Materials Project"], "adds_to_formation_energy_eV": 0.01}}, "ground_state": {"method": "r²SCAN+rVV10", "program": "our DFT code", "energy_above_hull_meV_per_atom": 0, "magnetic_order": "none"}, "notes_on_the_results": {"notes": ["Charges from +2 to −2 were calculated, in a supercell of 60 atoms whose images lie 9.7 Å apart. There, at one mean-value k-point, away from Γ, VASP relaxed 44 defect structures with PBEsol, and then, with r²SCAN+rVV10, the best at each charge that the defect held. A relaxation stops, often at its first step in the second functional, once it is predicted to gain under 4 meV more in the first or 8 meV in the second, and that gain is counted. One that runs out of steps may have up to 50 meV left. The size correction (after Kumagai and Oba) uses a static permittivity of 16 to 21 by axis. Each of three sites of S had its own search through the charges. The numbers here are for the site S3, on which the defect costs least in r²SCAN+rVV10, to within 0.1 eV, in mid-gap.", "Aligned by the mean electrostatic potential, HSE06's valence-band top lies 0.24 eV below r²SCAN+rVV10's, and its conduction-band bottom 0.19 eV above r²SCAN+rVV10's, whose gap is 0.82 eV with the supercell's settings. These values leave out spin–orbit coupling, which hardly changes the ground state's gap. Unless it is said below, a deep level stays put while those edges move, so its depth changes by that edge's shift.", "With r²SCAN+rVV10, VASP also relaxed the states that are stable or nearly so in a larger supercell, of 120 atoms whose images lie 14.4 Å apart, and corrected them likewise. That changed their energies by −0.05 eV at +2 and +0.18 eV at 0. The results include those changes, while the structures and any other state's energy are the first cell's. Counting from the valence-band top, the first cell alone gave (+2/0) unsettled at 0.20 eV. A still larger cell might move the formation energy by up to as much again, either way.", "The level (+2/0) is where those two charges cross, but the charge +1 may be stable between them, since its electron might trap itself in so polar a crystal, and no distortion that would trap it was calculated. The charge of 0 may not be stable at all, since the state at a charge of +1 may lie lower.", "At a charge of 0, its 3 nearest Sn (at first 2.51 to 2.64 Å away) move by up to 0.3 Å outwards and 0.4 Å inwards, and 4 atoms have between them formed 2 S–Sn bonds of 2.86 to 2.91 Å. At a charge of +2, its 3 nearest Sn (at first 2.51 to 2.64 Å away) move about 0.35 Å outwards, and 4 atoms have between them formed 2 S–Sn bonds of 2.85 to 2.88 Å.", "The levels on the other sites are only for information, and are from r²SCAN+rVV10's energies in the first supercell, counted from HSE06's valence-band top. On S2 it costs 0.44 eV more in mid-gap, and has (+2/0) at 0.37 eV; (0/−2) at 0.92 eV. On S1 it costs 0.61 eV more in mid-gap, and has (+2/0) at 0.34 eV; (0/−2) at 0.91 eV. Another site is within 0.1 eV of the cheapest somewhere in the gap, and its acceptor level may differ from the reported site's by over 0.25 eV, so the real crystal may have both sites' levels.", "These further numbers aren't settled. With a calculated band mass of 0.83 free-electron masses, a hydrogen-like model would bind the electron at a charge of +1 by roughly 0.13 eV.", "A separate search, for the crystal's doping limits, found this defect lower in the first supercell, with a formation energy at the valence-band top of 3.33 eV at a charge of −2, though perhaps on another site. So a stable charge or a level may be missing or wrong here.", "The remaining notes are on the crystal's structure and ground state.", "At its size, the gap in r²SCAN+rVV10 is typically 20 to 40% too narrow, by our tests, and can be under half the real one."]}, "run_times": {"this_property": ["Our DFT code, r²SCAN single point, 2 runs (20 atoms): 13 s (20 k-points) and 23 s (84 k-points) on 4 vCPUs (AMD EPYC).", "Our DFT code, r²SCAN single point with band energies, 3 runs (20 atoms, 48 k-points): from 8 s (bands at 18 k-points) to 13 s (bands at 75 k-points) on 16 vCPUs (AMD EPYC), summing to 31 s.", "Our DFT code, r²SCAN single point with band energies, 2 runs (20 atoms): 23 s (48 k-points, bands at 5 k-points) and 55 s (42 k-points, bands at 4 k-points) on 4 vCPUs (AMD EPYC).", "Our DFT code, HSE06 single point with band energies (20 atoms, 32 k-points, bands at 6 k-points): 1.7 min on 32 vCPUs (AMD EPYC).", "Our DFT code, r²SCAN DFPT Γ-point phonons, permittivity and Born charges with their ground state (20 atoms, 48 k-points, further k-points of its own for the field's response): 94 s on 16 vCPUs (AMD EPYC).", "pydefect, finite-size charge corrections, 45 runs: 2 to 4 s each on 4 vCPUs, summing to 1.7 min.", "Its runs, timed or not, include those on the perfect crystal, and any on an element, but not those behind its hull of competing phases."]}}